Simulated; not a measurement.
{"formula": "HgAl2Se4", "space_group": "I-4", "property": "infrared spectrum", "method": {"name": "r²SCAN, from the harmonic vibrations at Γ and the Born charges", "program": "dft", "known_error": "In our tests of r²SCAN on 200 measured infrared and Raman lines of 41 crystals, half of the frequencies were within 1.6% and nine in ten within 7%, soft ones worst, but no intensity was compared with a measurement."}, "notes": ["By symmetry, the optical modes are 3A, seen in Raman spectra alone; and 5B + 5E, seen in both Raman and infrared spectra.", "Only a few kinds of bond are examined in naming a mode's motion, so it may also stretch others.", "The lines are at their harmonic, transverse frequencies. Stability away from Γ wasn't calculated. Intensities are areas, averaged over directions and for a mole of the formula as it's written. A relative one has the largest as 100, and is null where symmetry forbids the line. Brackets give the direction of the field that is absorbed. Only the main shares of the kinetic energy are given.", "The values leave out spin–orbit coupling.", "The remaining notes are on the crystal's structure and ground state.", "The gap in r²SCAN is typically 20 to 30% too narrow, by our tests.", "With spin–orbit coupling a gap in r²SCAN is usually too narrow, so it needn't be nearer the real one than the gap without."], "caution": "Some of these results are doubtful; see the notes after them.", "structure": {"cell": {"a": 5.811, "c": 10.819}, "sites": [["Hg", "2a", 0, 0, 0], ["Al", "2b", 0, 0, 0.5], ["Al", "2c", 0, 0.5, 0.25], ["Se", "8g", 0.2279, 0.2307, 0.6377]], "relaxed_in": "r²SCAN", "starting_structure": "a measured one from the Crystallography Open Database"}, "values": {"infrared_active_lines": 10, "strongest_line_cm-1": 332, "its_intensity_km_per_mol": 644, "total_intensity_km_per_mol": 2169, "highest_polar_longitudinal_frequency_cm-1": 392, "lines": [{"frequency_cm-1": 50, "symmetry": "E (⊥ c)", "relative_intensity": 7, "raman_active": true, "kinetic_energy": "Se 48%, Hg 46%"}, {"frequency_cm-1": 53, "symmetry": "B (∥ c)", "relative_intensity": 2, "raman_active": true, "kinetic_energy": "Hg 55%, Se 34%"}, {"frequency_cm-1": 118, "symmetry": "E (⊥ c)", "relative_intensity": 3, "raman_active": true, "kinetic_energy": "Se 79%, Al 15%"}, {"frequency_cm-1": 130, "symmetry": "B (∥ c)", "relative_intensity": 3, "raman_active": true, "kinetic_energy": "Se 87%"}, {"frequency_cm-1": 133, "symmetry": "A", "relative_intensity": null, "raman_active": true, "kinetic_energy": "Se 100%"}, {"frequency_cm-1": 157, "symmetry": "E (⊥ c)", "relative_intensity": 19, "raman_active": true, "kinetic_energy": "Se 82%"}, {"frequency_cm-1": 177, "symmetry": "B (∥ c)", "relative_intensity": 11, "raman_active": true, "kinetic_energy": "Se 87%"}, {"frequency_cm-1": 177, "symmetry": "A", "relative_intensity": null, "raman_active": true, "kinetic_energy": "Se 100%"}, {"frequency_cm-1": 212, "symmetry": "A", "relative_intensity": null, "raman_active": true, "kinetic_energy": "Se 100%"}, {"frequency_cm-1": 309, "symmetry": "B (∥ c)", "relative_intensity": 80, "raman_active": true, "kinetic_energy": "Al 77%, Se 23%", "motion": "stretches Al–Se"}, {"frequency_cm-1": 332, "symmetry": "E (⊥ c)", "relative_intensity": 100, "raman_active": true, "kinetic_energy": "Al 79%, Se 21%", "motion": "stretches Al–Se"}, {"frequency_cm-1": 365, "symmetry": "E (⊥ c)", "relative_intensity": 97, "raman_active": true, "kinetic_energy": "Al 86%", "motion": "stretches Al–Se"}, {"frequency_cm-1": 374, "symmetry": "B (∥ c)", "relative_intensity": 15, "raman_active": true, "kinetic_energy": "Al 86%", "motion": "stretches Al–Se"}]}, "ground_state": {"method": "r²SCAN", "program": "dft", "energy_above_hull_meV_per_atom": 0, "magnetic_order": "none"}, "notes_on_the_results": {"notes": ["The second strongest line, at 365 cm⁻¹, is 97% as strong as the strongest, so a small error could make them change places.", "The Born charges, as means over directions and each element's atoms, are 2.61 for Hg, 2.55 for Al and −1.93 for Se. A line's dipole needn't follow from the mean Born charges, since their principal values run from −2.53 to −1.00 for Se.", "The remaining notes are on the crystal's structure and ground state.", "Learned potentials relaxed some other structures of this formula and put them higher, and DFT didn't calculate them, so one may still be lower."]}, "run_times": {"this_property": ["r²SCAN DFPT Γ-point phonons, permittivity and Born charges with their ground state (7 atoms, 75 k-points, 7×7×7 k-mesh for the density and further k-points of its own for the field's response): 49 s on 16 vCPUs (AMD EPYC)."]}}